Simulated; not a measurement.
{"formula": "Ta2Co2GaSb", "space_group": "I-42d", "property": "phonon spectrum", "method": {"name": "harmonic phonons by finite displacements in r²SCAN", "program": "The DFT code for the forces and phonopy 4.13 for the interpolation, with our own scripts for the force constants and sums", "known_error": "In our tests of r²SCAN on insulators without moments, the highest optical frequency at Γ, without any longitudinal shift, was typically 1.3% from the measured one (91 crystals) and the entropy at 298 K 1.2% (62), with nine in ten within about 6 and 4%, but one soft polar mode was 30% too low."}, "notes": ["The force constants are from frozen waves at 4 distinct wavevectors, on a superlattice that is at least 11 Å across.", "The LO–TO splitting is from Born charges and ε∞ found by perturbation theory with r²SCAN.", "The optical frequencies at Γ are without the shift of the longitudinal modes.", "The sums over the modes are given whether or not the crystal survives to each temperature, and leave out anharmonicity and thermal expansion.", "An instability between the calculated wavevectors could be missed, as could a weak one to a uniform strain.", "The Debye temperature is that of a Debye spectrum with the same mean frequency, and can lie far from the usual one, which rests on the sound waves.", "The dispersion's lines are in the reciprocal axes of the conventional cell, and run from Γ up to the wave that doubles the primitive cell. A point with * is interpolated, which is least sure for the lowest branches, and can make a real mode imaginary. At ζ = 0 the longitudinal modes have their shift for that direction.", "Wavevectors q are in the reciprocal axes of the conventional cell.", "The values leave out spin–orbit coupling.", "The remaining notes are on the crystal's structure and ground state.", "In an intermetallic compound, boride, carbide or silicide of a transition metal, the gap in r²SCAN can be too wide as well as too narrow."], "values": {"has_imaginary_modes": false, "highest_frequency_cm-1": 331, "optical_frequencies_at_gamma_cm-1": [102, 103, 103, 108, 108, 120, 120, 151, 152, 171, 182, 185, 185, 191, 191, 195, 195, 206, 227, 227, 235, 240, 240, 253, 257, 258, 263, 263, 280, 280, 288, 297, 310], "highest_longitudinal_frequency_at_gamma_cm-1": 331, "frequencies_at_zone_boundary_cm-1": {"q = (0, 0, 1)": [75, 75, 78, 78, 102, 102, 114, 114, 115, 115, 131, 131, 169, 169, 187, 187, 195, 195, 199, 199, 204, 204, 232, 232, 236, 236, 252, 252, 262, 262, 276, 276, 305, 305, 326, 326], "q = (1/2, 0, 1/2)": [83, 85, 92, 96, 106, 108, 121, 125, 130, 131, 148, 156, 167, 172, 174, 177, 182, 191, 193, 199, 205, 207, 214, 224, 247, 250, 251, 253, 263, 264, 268, 275, 293, 300, 312, 318], "q = (1/2, 1/2, 0)": [98, 98, 109, 109, 122, 122, 131, 131, 146, 146, 163, 163, 168, 168, 172, 172, 174, 174, 188, 188, 198, 198, 215, 215, 246, 246, 251, 251, 271, 271, 273, 273, 297, 297, 302, 302]}, "dispersion_cm-1": {"(ζ, 0, 0)": {"ζ = 0": [0, 0, 0, 102, 103, 103, 108, 108, 120, 120, 151, 152, 171, 182, 185, 186, 191, 191, 195, 196, 206, 227, 227, 235, 240, 243, 253, 257, 258, 263, 270, 280, 288, 297, 310, 329], "ζ = 1/2*": [76, 78, 98, 99, 107, 109, 117, 118, 130, 143, 154, 159, 166, 167, 177, 179, 184, 185, 192, 196, 206, 206, 210, 232, 246, 247, 252, 253, 262, 264, 269, 275, 297, 299, 304, 323], "ζ = 1": [75, 75, 78, 78, 102, 102, 114, 114, 115, 115, 131, 131, 169, 169, 187, 187, 195, 195, 199, 199, 204, 204, 232, 232, 236, 236, 252, 252, 262, 262, 276, 276, 305, 305, 326, 326]}, "(ζ, ζ, 0)": {"ζ = 0": [0, 0, 0, 102, 103, 103, 108, 108, 120, 120, 151, 152, 171, 182, 185, 186, 191, 191, 195, 196, 206, 227, 227, 235, 240, 243, 253, 257, 258, 263, 270, 280, 288, 297, 310, 329], "ζ = 1/4*": [57, 62, 100, 103, 112, 116, 122, 122, 131, 133, 144, 144, 167, 171, 177, 185, 186, 189, 194, 204, 205, 209, 212, 226, 244, 246, 254, 256, 262, 265, 270, 278, 292, 298, 301, 321], "ζ = 1/2": [98, 98, 109, 109, 122, 122, 131, 131, 146, 146, 163, 163, 168, 168, 172, 172, 174, 174, 188, 188, 198, 198, 215, 215, 246, 246, 251, 251, 271, 271, 273, 273, 297, 297, 302, 302]}, "(0, 0, ζ)": {"ζ = 0": [0, 0, 0, 102, 103, 103, 108, 108, 120, 120, 151, 152, 172, 182, 185, 185, 191, 191, 195, 195, 208, 227, 227, 235, 240, 240, 253, 257, 263, 263, 280, 280, 282, 288, 310, 331], "ζ = 1/2*": [41, 41, 76, 99, 99, 104, 104, 115, 116, 116, 130, 132, 175, 186, 186, 187, 193, 193, 197, 197, 207, 216, 229, 229, 238, 238, 250, 253, 262, 262, 278, 278, 294, 300, 317, 330], "ζ = 1": [75, 75, 78, 78, 102, 102, 114, 114, 115, 115, 131, 131, 169, 169, 187, 187, 195, 195, 199, 199, 204, 204, 232, 232, 236, 236, 252, 252, 262, 262, 276, 276, 305, 305, 326, 326]}}, "density_of_states": {"bin_width_cm-1": 20, "percent_of_modes": [0, 0, 1, 2, 4, 13, 9, 5, 8, 14, 9, 3, 10, 11, 4, 6, 1]}, "mean_frequency_cm-1": 194, "mean_frequency_by_element_cm-1": {"Ta": 144, "Co": 253, "Ga": 188, "Sb": 180}, "debye_temperature_of_the_mean_frequency_K": 372, "widest_gap_cm-1": 0, "zero_point_energy_meV_per_atom": 36.0, "vibrational_free_energy_meV_per_atom": {"50 K": 36, "100 K": 33, "200 K": 18, "298 K": -8, "600 K": -129, "1000 K": -349}, "vibrational_entropy_J_per_K_mol_atoms": {"50 K": 1.9, "100 K": 8.3, "200 K": 20.7, "298 K": 29.5, "600 K": 46.2, "1000 K": 58.8}, "isochoric_heat_capacity_J_per_K_mol_atoms": {"50 K": 5.0, "100 K": 13.8, "200 K": 21.0, "298 K": 23.0, "600 K": 24.4, "1000 K": 24.8}, "isochoric_specific_heat_at_298_K_J_per_g_K": 0.206, "mean_on_site_force_constant_N_per_m": {"Ta": 246, "Co": 234, "Ga": 154, "Sb": 256}, "rms_displacement_along_one_axis_at_298_K_Å": {"Ta": 0.055, "Co": 0.057, "Ga": 0.065, "Sb": 0.056}, "rms_displacement_along_one_axis_at_0_K_Å": {"Ta": 0.027, "Co": 0.035, "Ga": 0.037, "Sb": 0.03}, "rms_displacement_by_axis_at_298_K_Å": {"Ta": {"c": 0.055, "perpendicular to c": 0.055}, "Co": {"c": 0.057, "perpendicular to c": 0.057}, "Ga": {"c": 0.062, "perpendicular to c": 0.066}, "Sb": {"c": 0.058, "perpendicular to c": 0.055}}}, "structure": {"cell": {"a": 5.809, "c": 11.577}, "sites": [["Ta", "8c", 0, 0, 0.2428], ["Co", "8d", 0.2501, 0.25, 0.125], ["Ga", "4a", 0, 0, 0], ["Sb", "4b", 0, 0, 0.5]], "relaxed_in": "r²SCAN", "starting_structure": "a calculated one from the Open Quantum Materials Database"}, "ground_state": {"method": "r²SCAN", "program": "dft", "energy_above_hull_meV_per_atom": 0, "magnetic_order": "none"}, "notes_on_the_results": {"notes": ["The zone's boundary is listed only where a wave doubles the cell. The softest mode there has 58% of its kinetic energy on Ta, 17% on Sb, 13% on Co and 12% on Ga, and moves the atoms mostly perpendicular to c.", "The spectrum has no gap wider than 6 cm⁻¹."]}, "run_times": {"this_property": ["r²SCAN single point, 13 runs (12 atoms, 128 k-points): 18 to 39 s each on 4 vCPUs (AMD EPYC), summing to 5.6 min.", "r²SCAN single point, 33 runs (24 atoms, 64 k-points): 21 to 50 s each on 16 vCPUs, summing to 20 min.", "r²SCAN DFPT permittivity and Born charges with their ground state (12 atoms, 147 k-points, further k-points of its own for the field's response): 27 s on 16 vCPUs (AMD EPYC).", "phonopy, phonon spectrum and thermal properties from given force constants (12 atoms): 4 s on 4 vCPUs (AMD EPYC).", "phonopy, phonon density of states from given force constants (12 atoms): 3 s on 4 vCPUs (AMD EPYC).", "phonopy, phonon dispersion from given force constants (12 atoms): 2 s on 4 vCPUs (AMD EPYC).", "Together these used 5.7 vCPU-hours."]}}